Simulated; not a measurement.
{"formula": "C10H18P2Sn", "space_group": "C2/c", "property": "band gap", "method": {"name": "HSE06, without phonons or spin–orbit coupling, but for the values that name the coupling", "program": "dft", "known_error": ""}, "notes": ["The change that spin–orbit coupling makes to the gap is from HSE06 made self-consistent with it.", "Coordinates of k are in the reciprocal axes of the conventional cell."], "structure": {"cell": {"a": 19.471, "b": 5.977, "c": 10.475, "beta": 95.58}, "sites": [["Sn", "4e", 0, 0.0744, 0.25], ["C", "8f", 0.058, 0.2816, 0.7946], ["C", "8f", 0.1323, 0.298, 0.8504], ["C", "8f", 0.1415, 0.1857, 0.9822], ["C", "8f", 0.1521, 0.4538, 0.3665], ["C", "8f", 0.1799, 0.1884, 0.7606], ["P", "8f", 0.0211, 0.3008, 0.6305], ["H", "8f", 0.1079, 0.2633, 0.0475], ["H", "8f", 0.1183, 0.3702, 0.429], ["H", "8f", 0.1288, 0.0079, 0.9757], ["H", "8f", 0.1472, 0.3691, 0.2736], ["H", "8f", 0.1689, 0.0099, 0.7492], ["H", "8f", 0.1738, 0.2659, 0.6654], ["H", "8f", 0.1948, 0.2029, 0.0246], ["H", "8f", 0.2055, 0.4366, 0.4085], ["H", "8f", 0.2339, 0.2074, 0.7986]], "relaxed_in": "r²SCAN+rVV10", "starting_structure": "a measured one from the Crystallography Open Database"}, "values": {"band_gap_eV": 3.09, "gap_type": "direct", "valence_top_at": "zone-boundary point k = (1, 0, 0)", "conduction_bottom_at": "zone-boundary point k = (1, 0, 0)", "least_direct_gap_eV": 3.09, "band_gap_with_spin_orbit_eV": 3.08, "least_direct_gap_with_spin_orbit_eV": 3.08}, "ground_state": {"method": "r²SCAN+rVV10", "program": "dft", "energy_above_hull_meV_per_atom": 134, "band_gap_eV": 2.6, "band_gap_with_spin_orbit_eV": 2.59, "magnetic_order": "none"}, "notes_on_the_results": {"notes": ["The remaining notes are on the crystal's structure and ground state.", "Its volume ends 5% smaller than in the measured structure from which it began. The calculation leaves out thermal and zero-point expansion."]}, "run_times": {"this_property": ["HSE06 single point with band energies (62 atoms, 16 k-points, bands at 4 k-points): 22 s on 32 vCPUs (AMD EPYC).", "HSE06 single point with band energies (62 atoms, 9 k-points, bands at 1 k-point): 20 s on 16 vCPUs (AMD EPYC).", "HSE06+SOC single point with band energies (62 atoms, 9 k-points, bands at 1 k-point): 58 s on 32 vCPUs (AMD EPYC).", "Together these used 48 vCPU-minutes."]}}